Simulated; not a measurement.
{"formula": "Mg10Si3O14(OH)4", "space_group": "Pnnm", "property": "the elastic constants, and the bulk, shear and Young's moduli", "method": {"name": "small strains, starting from the crystal as relaxed in MS2", "program": "VASP 6.6.1", "run_in": "MS2", "as_run": ["VASP strained the relaxed crystal, in MS2."], "in_general": "The cell is strained slightly along each independent direction, its atoms are relaxed, and the elastic constants are read from the stresses, in the ground state's own method and magnetic order. The moduli are Hill's means for a dense polycrystal at 0 K. They say how a perfect crystal gives at first, and nothing of when it yields or breaks. Our DFT code, VASP or ABINIT gives the forces and stresses, and our own scripts fit the constants to them. Outside our DFT code they also relax the atoms, and they correct VASP's stress for its cutoff."}, "notes": ["VASP strained the relaxed crystal, in MS2."], "values": {"bulk_modulus_in_GPa": 152, "shear_modulus_in_GPa": 98, "Young's_modulus_in_GPa": 241}, "structure": {"cell": {"a": 5.094, "b": 13.961, "c": 8.708}, "sites": [["Mg", "4e", 0, 0, 0.3417], ["Mg", "4f", 0, 0.5, 0.3215], ["Mg", "4g", 0.3297, 0.1738, 0], ["Mg", "8h", 0.1585, 0.8235, 0.1759], ["H", "8h", 0.0771, 0.1918, 0.398], ["Si", "2a", 0, 0, 0], ["Si", "4g", 0.0141, 0.3767, 0], ["O", "4g", 0.0058, 0.2586, 0], ["O", "4g", 0.2928, 0.5848, 0], ["O", "4g", 0.3043, 0.9212, 0], ["O", "8h", 0.0169, 0.2478, 0.3413], ["O", "8h", 0.1446, 0.0735, 0.1454], ["O", "8h", 0.1685, 0.4134, 0.157]], "relaxed_in": "MS2", "starting_structure": "a published one from the Crystallography Open Database, whose coordinates are uncertain"}, "notes_on_the_results": {"notes": ["Elastic constants in GPa (atoms relaxed under strains of about 1%, x along a and y in the plane of a and b): C₁₁ = 279, C₁₂ = 71.3, C₁₃ = 96.7, C₂₂ = 309, C₂₃ = 78.6, C₃₃ = 289, C₄₄ = 90.9, C₅₅ = 98.6, C₆₆ = 90.6.", "A polycrystal, by Hill's mean: bulk modulus 152 GPa, shear modulus 97.6 GPa, Young's modulus 241 GPa, Poisson's ratio 0.24."]}, "run_times": {"this_calculation": ["The learned potential PET-OMat, finite-difference Hessian to precondition DFT's relaxation, 7 runs (70 atoms): 17 to 45 s each on 4 vCPUs, summing to 3.5 min.", "VASP, MS2 relaxation in a fixed cell for the elastic constants, 6 runs (70 atoms, 36 k-points): from 14 min (4 steps) to 26 min (3 steps) on 32 vCPUs (AMD EPYC), summing to 1.9 h.", "VASP, MS2 relaxation in a fixed cell for the elastic constants (70 atoms, 36 k-points, 1 step): 14 min on 16 vCPUs (AMD EPYC).", "Together these used 66 vCPU-hours."]}}